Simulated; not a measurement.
{"material": "amorphous Ge₀.₆Mg₀.₄O₁.₃₇N₀.₁₅ on GaN", "family": "amorphous insulators on GaN and silicon carbide", "design": {"channel": "GaN", "host": "Ge", "guest": "Mg", "share": 0.4, "nitrogen": 0.1}, "what": "one periodic stack of amorphous Ge₀.₆Mg₀.₄O₁.₃₇N₀.₁₅ and GaN(0001), with two interfaces", "formula": "Ga120Mg20Ge30H18N128O77", "method": "Quenched from the melt with the learned potential PET-MAD, and partly relaxed in r²SCAN with the channel's inner planes held. The barriers use this stack's line-up, HSE06 edges for the channel, and dielectric-dependent PBE0 edges for the vibrating glass. The channel is two mirrored halves, whose backs are capped with hydrogen and face each other across a gap.", "check_against_measurements": {"summary": "Barriers for holes were compared with 18 photoemission values from three groups, mostly of simple oxides on GaN. A change of insulator within one group's values was 0.63 eV off, against 1.03 eV for predicting no change, but among the metal oxides alone it was hardly better than predicting no change. Barriers for electrons failed the same check (1.6 eV off, no better than no change), and oxynitrides, the interface's own dipole and the other properties are unchecked.", "properties": {"barrier for holes": {"bar": "missed, with an error in a change of 0.63 eV, where 0.5 was allowed and predicting no change gives 1.03", "least_change_taken_as_resolved": "0.65 eV"}}, "failed": {"barrier for electrons": "an error in a change of 1.63 eV, against a bar of 0.50 and 1.60 for predicting no change"}}, "known_limit": "Against 12 measured cases on GaN and SiC, ten of this method's conduction edges were within about 0.8 eV, as often high as low. MgO's was about 3 eV too low, and that of an oxide of Al and Ti 1.5 eV too high. So a change in the barrier for electrons between insulators was no better than predicting none.", "caveats": ["By our own rule, a cell is partly crystallised if its cations' strongest Bragg peak is over half a perfect crystal's. Glassy ones have 0.15 to 0.4 of it, and some lie between.", "The hybrid's gaps of these glasses can miss those of real films by about 2 eV either way. Silica's is 9.9 eV against a measured 8.9 (Afanas'ev and Stesmans, 2000), and MgO's barriers on GaN are 2.3 eV for holes and 0.1 for electrons, against a measured 1.2 and 2.8 (Supardan and colleagues, 2019)."], "quench_ps": 14.4, "partly_crystallised": false, "strongest_bragg_peak_of_the_cations": 0.21, "barriers_ev": {"electrons": 0.784, "holes": 1.56}, "r2scan_gap_at_one_k_point_ev": 0.121, "largest_force_left_ev_angstrom": 0.02, "structure_from_learned_potential": {"lattice_angstrom": [[9.567, 5.524, 0.0], [-9.567, 5.524, 0.0], [0.0, 0.0, 47.021]], "sites_fractional": [["Ga", 0.9998, 0.5035, 0.5951], ["Ga", 0.1754, 0.8459, 0.5997], ["Ga", 0.0007, 0.004, 0.5954], ["Ga", 0.1712, 0.3345, 0.597], ["Ga", 0.3381, 0.6721, 0.5949], ["Ga", 0.3425, 0.1737, 0.5978], ["Ga", 0.5041, 0.5024, 0.5952], ["Ga", 0.6692, 0.8357, 0.5946], ["Ga", 0.5079, 0.0029, 0.598], ["Ga", 0.6702, 0.3383, 0.5949], ["Ga", 0.8389, 0.6702, 0.5949], ["Ga", 0.8365, 0.172, 0.5936], ["N", 0.1693, 0.6738, 0.5849], ["N", 0.3421, 0.0068, 0.5838], ["N", 0.1716, 0.1678, 0.5839], ["N", 0.3369, 0.5031, 0.5825], ["N", 0.5042, 0.8368, 0.5822], ["N", 0.5039, 0.3379, 0.5822], ["N", 0.6707, 0.6695, 0.5831], ["N", 0.835, 0.0032, 0.5818], ["N", 0.6695, 0.1713, 0.5829], ["N", 0.8356, 0.5039, 0.5815], ["N", 0.0054, 0.8386, 0.5837], ["N", 0.0058, 0.3386, 0.5827], ["Ga", 0.1671, 0.6685, 0.542], ["Ga", 0.3345, 0.0009, 0.5423], ["Ga", 0.168, 0.1671, 0.5418], ["Ga", 0.3335, 0.5001, 0.5412], ["Ga", 0.5005, 0.8344, 0.541], ["Ga", 0.4999, 0.3333, 0.541], ["Ga", 0.667, 0.6667, 0.541], ["Ga", 0.8337, 0.0002, 0.5406], ["Ga", 0.6659, 0.1666, 0.5412], ["Ga", 0.8334, 0.5002, 0.5405], ["Ga", 0.0017, 0.8343, 0.5417], ["Ga", 0.0014, 0.3343, 0.5411], ["N", 0.0, 0.5, 0.5279], ["N", 0.1667, 0.8333, 0.5279], ["N", 0.0, 0.0, 0.5279], ["N", 0.1667, 0.3333, 0.5279], ["N", 0.3333, 0.6667, 0.5279], ["N", 0.3333, 0.1667, 0.5279], ["N", 0.5, 0.5, 0.5279], ["N", 0.6667, 0.8333, 0.5279], ["N", 0.5, 0.0, 0.5279], ["N", 0.6667, 0.3333, 0.5279], ["N", 0.8333, 0.6667, 0.5279], ["N", 0.8333, 0.1667, 0.5279], ["Ga", 0.0, 0.5, 0.4862], ["Ga", 0.1667, 0.8333, 0.4862], ["Ga", 0.0, 0.0, 0.4862], ["Ga", 0.1667, 0.3333, 0.4862], ["Ga", 0.3333, 0.6667, 0.4862], ["Ga", 0.3333, 0.1667, 0.4862], ["Ga", 0.5, 0.5, 0.4862], ["Ga", 0.6667, 0.8333, 0.4862], ["Ga", 0.5, 0.0, 0.4862], ["Ga", 0.6667, 0.3333, 0.4862], ["Ga", 0.8333, 0.6667, 0.4862], ["Ga", 0.8333, 0.1667, 0.4862], ["N", 0.1667, 0.6667, 0.4726], ["N", 0.3333, 1.0, 0.4726], ["N", 0.1667, 0.1667, 0.4726], ["N", 0.3333, 0.5, 0.4726], ["N", 0.5, 0.8333, 0.4726], ["N", 0.5, 0.3333, 0.4726], ["N", 0.6667, 0.6667, 0.4726], ["N", 0.8333, 1.0, 0.4726], ["N", 0.6667, 0.1667, 0.4726], ["N", 0.8333, 0.5, 0.4726], ["N", 0.0, 0.8333, 0.4726], ["N", 1.0, 0.3333, 0.4726], ["Ga", 0.1667, 0.6667, 0.431], ["Ga", 0.3333, 1.0, 0.431], ["Ga", 0.1667, 0.1667, 0.431], ["Ga", 0.3333, 0.5, 0.431], ["Ga", 0.5, 0.8333, 0.431], ["Ga", 0.5, 0.3333, 0.431], ["Ga", 0.6667, 0.6667, 0.431], ["Ga", 0.8333, 1.0, 0.431], ["Ga", 0.6667, 0.1667, 0.431], ["Ga", 0.8333, 0.5, 0.431], ["Ga", 0.0, 0.8333, 0.431], ["Ga", 1.0, 0.3333, 0.431], ["N", 0.0, 0.5, 0.4174], ["N", 0.1667, 0.8333, 0.4174], ["N", 0.0, 0.0, 0.4174], ["N", 0.1667, 0.3333, 0.4174], ["N", 0.3333, 0.6667, 0.4174], ["N", 0.3333, 0.1667, 0.4174], ["N", 0.5, 0.5, 0.4174], ["N", 0.6667, 0.8333, 0.4174], ["N", 0.5, 0.0, 0.4174], ["N", 0.6667, 0.3333, 0.4174], ["N", 0.8333, 0.6667, 0.4174], ["N", 0.8333, 0.1667, 0.4174], ["Ga", 0.0, 0.5, 0.3758], ["Ga", 0.1667, 0.8333, 0.3758], ["Ga", 0.0, 0.0, 0.3758], ["Ga", 0.1667, 0.3333, 0.3758], ["Ga", 0.3333, 0.6667, 0.3758], ["Ga", 0.3333, 0.1667, 0.3758], ["Ga", 0.5, 0.5, 0.3758], ["Ga", 0.6667, 0.8333, 0.3758], ["Ga", 0.5, 0.0, 0.3758], ["Ga", 0.6667, 0.3333, 0.3758], ["Ga", 0.8333, 0.6667, 0.3758], ["Ga", 0.8333, 0.1667, 0.3758], ["N", 0.1667, 0.6667, 0.3622], ["N", 0.3333, 1.0, 0.3622], ["N", 0.1667, 0.1667, 0.3622], ["N", 0.3333, 0.5, 0.3622], ["N", 0.5, 0.8333, 0.3622], ["N", 0.5, 0.3333, 0.3622], ["N", 0.6667, 0.6667, 0.3622], ["N", 0.8333, 1.0, 0.3622], ["N", 0.6667, 0.1667, 0.3622], ["N", 0.8333, 0.5, 0.3622], ["N", 0.0, 0.8333, 0.3622], ["N", 1.0, 0.3333, 0.3622], ["H", 0.3333, 1.0, 0.3405], ["H", 0.1667, 0.1667, 0.3405], ["H", 0.3333, 0.5, 0.3405], ["H", 0.5, 0.8333, 0.3405], ["H", 0.6667, 0.6667, 0.3405], ["H", 0.6667, 0.1667, 0.3405], ["H", 0.8333, 0.5, 0.3405], ["H", 0.0, 0.8333, 0.3405], ["H", 1.0, 0.3333, 0.3405], ["Ga", 0.9959, 0.4937, 0.0], ["Ga", 0.1607, 0.8291, 0.0011], ["Ga", 0.0024, 0.998, 0.9998], ["Ga", 0.1679, 0.3323, 0.9996], ["Ga", 0.3297, 0.6654, 0.0028], ["Ga", 0.3388, 0.1668, 0.9995], ["Ga", 0.4948, 0.4999, 0.0022], ["Ga", 0.6667, 0.8323, 0.0005], ["Ga", 0.4985, 0.9969, 0.0001], ["Ga", 0.6665, 0.3238, 0.0013], ["Ga", 0.8247, 0.6609, 0.9995], ["Ga", 0.8312, 0.159, 0.0023], ["N", 0.1591, 0.6618, 0.0142], ["N", 0.3303, 0.9977, 0.0135], ["N", 0.1695, 0.1654, 0.0121], ["N", 0.3285, 0.4971, 0.0145], ["N", 0.5002, 0.8309, 0.014], ["N", 0.5019, 0.3347, 0.0132], ["N", 0.6629, 0.6643, 0.0139], ["N", 0.8361, 0.9958, 0.0141], ["N", 0.6658, 0.1571, 0.0153], ["N", 0.8305, 0.4968, 0.0127], ["N", 0.9935, 0.8279, 0.0127], ["N", 0.9993, 0.3286, 0.0134], ["Ga", 0.1652, 0.6659, 0.0558], ["Ga", 0.3333, 1.0, 0.0553], ["Ga", 0.1672, 0.1666, 0.0549], ["Ga", 0.3325, 0.4994, 0.056], ["Ga", 0.5007, 0.8338, 0.0555], ["Ga", 0.5002, 0.3333, 0.0554], ["Ga", 0.6667, 0.6668, 0.0556], ["Ga", 0.8338, 0.9993, 0.0557], ["Ga", 0.6664, 0.1649, 0.0563], ["Ga", 0.8333, 0.4999, 0.0551], ["Ga", 0.9991, 0.8327, 0.0551], ["Ga", 0.0003, 0.3331, 0.0554], ["N", 0.0, 0.5, 0.0688], ["N", 0.1667, 0.8333, 0.0688], ["N", 0.0, 0.0, 0.0688], ["N", 0.1667, 0.3333, 0.0688], ["N", 0.3333, 0.6667, 0.0688], ["N", 0.3333, 0.1667, 0.0688], ["N", 0.5, 0.5, 0.0688], ["N", 0.6667, 0.8333, 0.0688], ["N", 0.5, 0.0, 0.0688], ["N", 0.6667, 0.3333, 0.0688], ["N", 0.8333, 0.6667, 0.0688], ["N", 0.8333, 0.1667, 0.0688], ["Ga", 0.0, 0.5, 0.1105], ["Ga", 0.1667, 0.8333, 0.1105], ["Ga", 0.0, 0.0, 0.1105], ["Ga", 0.1667, 0.3333, 0.1105], ["Ga", 0.3333, 0.6667, 0.1105], ["Ga", 0.3333, 0.1667, 0.1105], ["Ga", 0.5, 0.5, 0.1105], ["Ga", 0.6667, 0.8333, 0.1105], ["Ga", 0.5, 0.0, 0.1105], ["Ga", 0.6667, 0.3333, 0.1105], ["Ga", 0.8333, 0.6667, 0.1105], ["Ga", 0.8333, 0.1667, 0.1105], ["N", 0.1667, 0.6667, 0.1241], ["N", 0.3333, 1.0, 0.1241], ["N", 0.1667, 0.1667, 0.1241], ["N", 0.3333, 0.5, 0.1241], ["N", 0.5, 0.8333, 0.1241], ["N", 0.5, 0.3333, 0.1241], ["N", 0.6667, 0.6667, 0.1241], ["N", 0.8333, 1.0, 0.1241], ["N", 0.6667, 0.1667, 0.1241], ["N", 0.8333, 0.5, 0.1241], ["N", 0.0, 0.8333, 0.1241], ["N", 1.0, 0.3333, 0.1241], ["Ga", 0.1667, 0.6667, 0.1657], ["Ga", 0.3333, 1.0, 0.1657], ["Ga", 0.1667, 0.1667, 0.1657], ["Ga", 0.3333, 0.5, 0.1657], ["Ga", 0.5, 0.8333, 0.1657], ["Ga", 0.5, 0.3333, 0.1657], ["Ga", 0.6667, 0.6667, 0.1657], ["Ga", 0.8333, 1.0, 0.1657], ["Ga", 0.6667, 0.1667, 0.1657], ["Ga", 0.8333, 0.5, 0.1657], ["Ga", 0.0, 0.8333, 0.1657], ["Ga", 1.0, 0.3333, 0.1657], ["N", 0.0, 0.5, 0.1793], ["N", 0.1667, 0.8333, 0.1793], ["N", 0.0, 0.0, 0.1793], ["N", 0.1667, 0.3333, 0.1793], ["N", 0.3333, 0.6667, 0.1793], ["N", 0.3333, 0.1667, 0.1793], ["N", 0.5, 0.5, 0.1793], ["N", 0.6667, 0.8333, 0.1793], ["N", 0.5, 0.0, 0.1793], ["N", 0.6667, 0.3333, 0.1793], ["N", 0.8333, 0.6667, 0.1793], ["N", 0.8333, 0.1667, 0.1793], ["Ga", 0.0, 0.5, 0.2209], ["Ga", 0.1667, 0.8333, 0.2209], ["Ga", 0.0, 0.0, 0.2209], ["Ga", 0.1667, 0.3333, 0.2209], ["Ga", 0.3333, 0.6667, 0.2209], ["Ga", 0.3333, 0.1667, 0.2209], ["Ga", 0.5, 0.5, 0.2209], ["Ga", 0.6667, 0.8333, 0.2209], ["Ga", 0.5, 0.0, 0.2209], ["Ga", 0.6667, 0.3333, 0.2209], ["Ga", 0.8333, 0.6667, 0.2209], ["Ga", 0.8333, 0.1667, 0.2209], ["N", 0.1667, 0.6667, 0.2346], ["N", 0.3333, 1.0, 0.2346], ["N", 0.1667, 0.1667, 0.2346], ["N", 0.3333, 0.5, 0.2346], ["N", 0.5, 0.8333, 0.2346], ["N", 0.5, 0.3333, 0.2346], ["N", 0.6667, 0.6667, 0.2346], ["N", 0.8333, 1.0, 0.2346], ["N", 0.6667, 0.1667, 0.2346], ["N", 0.8333, 0.5, 0.2346], ["N", 0.0, 0.8333, 0.2346], ["N", 1.0, 0.3333, 0.2346], ["H", 0.3333, 1.0, 0.2562], ["H", 0.1667, 0.1667, 0.2562], ["H", 0.3333, 0.5, 0.2562], ["H", 0.5, 0.8333, 0.2562], ["H", 0.6667, 0.6667, 0.2562], ["H", 0.6667, 0.1667, 0.2562], ["H", 0.8333, 0.5, 0.2562], ["H", 0.0, 0.8333, 0.2562], ["H", 1.0, 0.3333, 0.2562], ["N", 0.8772, 0.3936, 0.854], ["O", 0.7813, 0.3623, 0.9045], ["O", 0.9487, 0.5381, 0.8004], ["O", 0.1559, 0.8168, 0.9607], ["O", 0.924, 0.186, 0.7415], ["O", 0.7724, 0.281, 0.7033], ["O", 0.1437, 0.7036, 0.7649], ["Ge", 0.8236, 0.0112, 0.6484], ["Ge", 0.3376, 0.0092, 0.8984], ["O", 0.6435, 0.0132, 0.7299], ["Ge", 0.3212, 0.4891, 0.9387], ["O", 0.358, 0.7157, 0.8593], ["Ge", 0.5301, 0.2455, 0.9419], ["O", 0.3473, 0.3667, 0.9146], ["N", 0.5763, 0.6592, 0.8012], ["N", 0.182, 0.3513, 0.6369], ["Ge", 0.2761, 0.5332, 0.8515], ["O", 0.6258, 0.1882, 0.7797], ["O", 0.9683, 0.2736, 0.9115], ["Mg", 0.6944, 0.6132, 0.7512], ["Ge", 0.9565, 0.3971, 0.8893], ["Ge", 0.6891, 0.8375, 0.7911], ["Ge", 0.3378, 0.5065, 0.6463], ["Ge", 0.148, 0.0184, 0.7163], ["O", 0.6874, 0.846, 0.6352], ["Mg", 0.6395, 0.3469, 0.711], ["O", 0.3732, 0.1285, 0.7875], ["Mg", 0.0399, 0.2772, 0.7746], ["O", 0.7814, 0.6647, 0.8489], ["O", 0.2118, 0.4622, 0.7629], ["O", 0.8444, 0.6637, 0.6348], ["O", 0.2974, 0.6855, 0.7231], ["O", 0.9019, 0.7957, 0.6862], ["O", 0.1926, 0.8932, 0.6375], ["Ge", 0.4818, 0.4706, 0.8882], ["Mg", 0.2139, 0.1814, 0.9342], ["Ge", 0.3137, 0.818, 0.9501], ["Mg", 0.215, 0.6569, 0.8938], ["Ge", 0.9757, 0.7117, 0.7053], ["O", 0.762, 0.0058, 0.6827], ["O", 0.4619, 0.967, 0.9615], ["O", 0.4802, 0.539, 0.9619], ["Mg", 0.6301, 0.0916, 0.6907], ["Ge", 0.8384, 0.5173, 0.6531], ["O", 0.0251, 0.2917, 0.6883], ["Ge", 0.9594, 0.9458, 0.7733], ["Ge", 0.6379, 0.5947, 0.9398], ["O", 0.6209, 0.41, 0.8121], ["Ge", 0.3222, 0.8527, 0.7167], ["N", 0.7353, 0.2649, 0.8507], ["N", 0.1685, 0.3413, 0.9575], ["O", 0.6929, 0.4921, 0.678], ["O", 0.6319, 0.9646, 0.7906], ["Ge", 0.9691, 0.6678, 0.776], ["Mg", 0.2649, 0.9096, 0.7819], ["Ge", 0.9294, 0.3045, 0.7163], ["O", 0.0986, 0.1331, 0.7818], ["O", 0.3959, 0.9514, 0.7495], ["O", 0.6968, 0.8453, 0.9613], ["O", 0.1793, 0.4965, 0.8191], ["Mg", 0.9336, 0.6367, 0.8699], ["N", 0.6009, 0.6359, 0.9052], ["O", 0.5239, 0.1986, 0.6813], ["O", 0.9201, 0.2745, 0.8041], ["Mg", 0.4087, 0.5366, 0.7743], ["O", 0.9527, 0.4724, 0.634], ["Ge", 0.2707, 0.1906, 0.7715], ["O", 0.676, 0.3698, 0.6345], ["O", 0.9679, 0.5847, 0.6819], ["O", 0.8664, 0.1457, 0.9612], ["Mg", 0.8118, 0.9909, 0.7239], ["O", 0.9056, 0.7137, 0.9053], ["Ge", 0.4626, 0.5453, 0.7013], ["O", 0.3652, 0.1919, 0.9594], ["O", 0.3056, 0.8425, 0.9129], ["Mg", 0.0535, 0.9131, 0.6578], ["Mg", 0.0011, 0.342, 0.6505], ["Ge", 0.1665, 0.5753, 0.7471], ["O", 0.0234, 0.5617, 0.9057], ["O", 0.8628, 0.9417, 0.8044], ["O", 0.6509, 0.251, 0.9656], ["O", 0.394, 0.359, 0.7804], ["O", 0.4006, 0.4829, 0.8559], ["O", 0.1953, 0.0213, 0.911], ["Ge", 0.9928, 0.4352, 0.822], ["Mg", 0.381, 0.0255, 0.6552], ["O", 0.8006, 0.6516, 0.9592], ["Mg", 0.7223, 0.1626, 0.8143], ["O", 0.3466, 0.8571, 0.81], ["O", 0.281, 0.1582, 0.7353], ["O", 0.8919, 0.6523, 0.739], ["O", 0.0075, 0.9982, 0.9583], ["Ge", 0.9954, 0.3181, 0.9473], ["O", 0.6218, 0.4273, 0.9337], ["O", 0.4962, 0.4985, 0.6364], ["O", 0.3594, 0.9843, 0.8623], ["O", 0.5602, 0.3836, 0.8718], ["O", 0.3058, 0.6657, 0.9637], ["O", 0.8078, 0.6579, 0.7871], ["O", 0.3006, 0.5008, 0.6843], ["O", 0.4331, 0.3747, 0.6888], ["O", 0.369, 0.6703, 0.6345], ["Ge", 0.8431, 0.9797, 0.9444], ["O", 0.5079, 0.5773, 0.7367], ["O", 0.9593, 0.4464, 0.9606], ["O", 0.8468, 0.167, 0.6336], ["O", 0.8547, 0.9512, 0.9094], ["O", 0.1485, 0.0831, 0.683], ["O", 0.5185, 0.9874, 0.6364], ["O", 0.0018, 0.4701, 0.7329], ["O", 0.619, 0.3966, 0.7499], ["Ge", 0.6362, 0.2808, 0.881], ["Mg", 0.0364, 0.8591, 0.931], ["Mg", 0.8605, 0.5321, 0.9303], ["Ge", 0.5754, 0.0294, 0.7611], ["Ge", 0.2908, 0.8216, 0.844], ["Mg", 0.5111, 0.8254, 0.6586], ["O", 0.4302, 0.9156, 0.6873], ["N", 0.1597, 0.8588, 0.7114], ["Ge", 0.5463, 0.3061, 0.7819], ["Mg", 0.1946, 0.2774, 0.6792], ["O", 0.569, 0.6965, 0.6821], ["O", 0.9931, 0.9779, 0.7348], ["Mg", 0.7834, 0.7734, 0.8878], ["O", 0.062, 0.8646, 0.7805], ["O", 0.1334, 0.452, 0.8739], ["O", 0.969, 0.0001, 0.6357], ["O", 0.1196, 0.716, 0.8548], ["O", 0.3854, 0.2001, 0.6369], ["Ge", 0.5236, 0.3342, 0.6589], ["N", 0.505, 0.1571, 0.9077], ["Ge", 0.6891, 0.5933, 0.8176], ["O", 0.3273, 0.5983, 0.9135], ["O", 0.7671, 0.8446, 0.7562], ["Mg", 0.7193, 0.6917, 0.6622]]}, "structure_after_r2scan": {"lattice_angstrom": [[9.567, 5.524, 0.0], [-9.567, 5.524, 0.0], [0.0, 0.0, 47.021]], "sites_fractional": [["Ga", 0.9969, 0.5015, 0.5955], ["Ga", 0.1722, 0.8438, 0.5996], ["Ga", 0.9981, 0.0023, 0.5957], ["Ga", 0.1687, 0.3335, 0.5968], ["Ga", 0.3355, 0.6713, 0.5949], ["Ga", 0.3399, 0.1722, 0.5981], ["Ga", 0.5014, 0.5025, 0.5954], ["Ga", 0.6667, 0.8341, 0.5946], ["Ga", 0.5054, 0.0018, 0.5987], ["Ga", 0.6671, 0.3367, 0.5954], ["Ga", 0.836, 0.6681, 0.5951], ["Ga", 0.8343, 0.1706, 0.594], ["N", 0.1662, 0.6719, 0.5848], ["N", 0.3399, 0.0056, 0.584], ["N", 0.1693, 0.1662, 0.584], ["N", 0.3348, 0.5027, 0.5824], ["N", 0.5021, 0.8363, 0.5824], ["N", 0.5015, 0.3373, 0.5825], ["N", 0.6688, 0.6685, 0.5829], ["N", 0.8328, 0.0021, 0.5819], ["N", 0.6672, 0.1702, 0.5832], ["N", 0.8328, 0.5019, 0.5817], ["N", 0.0024, 0.8369, 0.5837], ["N", 0.0029, 0.337, 0.5826], ["Ga", 0.1665, 0.6681, 0.542], ["Ga", 0.3344, 0.0008, 0.5424], ["Ga", 0.1677, 0.1667, 0.5418], ["Ga", 0.3334, 0.5001, 0.5411], ["Ga", 0.5002, 0.8345, 0.5411], ["Ga", 0.4996, 0.3333, 0.5412], ["Ga", 0.6668, 0.6666, 0.5411], ["Ga", 0.8335, 0.0002, 0.5406], ["Ga", 0.6656, 0.1665, 0.5414], ["Ga", 0.833, 0.5, 0.5407], ["Ga", 0.0012, 0.834, 0.5418], ["Ga", 0.001, 0.3342, 0.5411], ["N", 0.0, 0.5, 0.5279], ["N", 0.1667, 0.8333, 0.5279], ["N", 0.0, 0.0, 0.5279], ["N", 0.1667, 0.3333, 0.5279], ["N", 0.3333, 0.6667, 0.5279], ["N", 0.3333, 0.1667, 0.5279], ["N", 0.5, 0.5, 0.5279], ["N", 0.6667, 0.8333, 0.5279], ["N", 0.5, 0.0, 0.5279], ["N", 0.6667, 0.3333, 0.5279], ["N", 0.8333, 0.6667, 0.5279], ["N", 0.8333, 0.1667, 0.5279], ["Ga", 0.0, 0.5, 0.4862], ["Ga", 0.1667, 0.8333, 0.4862], ["Ga", 0.0, 0.0, 0.4862], ["Ga", 0.1667, 0.3333, 0.4862], ["Ga", 0.3333, 0.6667, 0.4862], ["Ga", 0.3333, 0.1667, 0.4862], ["Ga", 0.5, 0.5, 0.4862], ["Ga", 0.6667, 0.8333, 0.4862], ["Ga", 0.5, 0.0, 0.4862], ["Ga", 0.6667, 0.3333, 0.4862], ["Ga", 0.8333, 0.6667, 0.4862], ["Ga", 0.8333, 0.1667, 0.4862], ["N", 0.1667, 0.6667, 0.4726], ["N", 0.3333, 1.0, 0.4726], ["N", 0.1667, 0.1667, 0.4726], ["N", 0.3333, 0.5, 0.4726], ["N", 0.5, 0.8333, 0.4726], ["N", 0.5, 0.3333, 0.4726], ["N", 0.6667, 0.6667, 0.4726], ["N", 0.8333, 1.0, 0.4726], ["N", 0.6667, 0.1667, 0.4726], ["N", 0.8333, 0.5, 0.4726], ["N", 0.0, 0.8333, 0.4726], ["N", 1.0, 0.3333, 0.4726], ["Ga", 0.1667, 0.6667, 0.431], ["Ga", 0.3333, 1.0, 0.431], ["Ga", 0.1667, 0.1667, 0.431], ["Ga", 0.3333, 0.5, 0.431], ["Ga", 0.5, 0.8333, 0.431], ["Ga", 0.5, 0.3333, 0.431], ["Ga", 0.6667, 0.6667, 0.431], ["Ga", 0.8333, 1.0, 0.431], ["Ga", 0.6667, 0.1667, 0.431], ["Ga", 0.8333, 0.5, 0.431], ["Ga", 0.0, 0.8333, 0.431], ["Ga", 1.0, 0.3333, 0.431], ["N", 0.0, 0.5, 0.4174], ["N", 0.1667, 0.8333, 0.4174], ["N", 0.0, 0.0, 0.4174], ["N", 0.1667, 0.3333, 0.4174], ["N", 0.3333, 0.6667, 0.4174], ["N", 0.3333, 0.1667, 0.4174], ["N", 0.5, 0.5, 0.4174], ["N", 0.6667, 0.8333, 0.4174], ["N", 0.5, 0.0, 0.4174], ["N", 0.6667, 0.3333, 0.4174], ["N", 0.8333, 0.6667, 0.4174], ["N", 0.8333, 0.1667, 0.4174], ["Ga", 0.0, 0.5, 0.3758], ["Ga", 0.1667, 0.8333, 0.3758], ["Ga", 0.0, 0.0, 0.3758], ["Ga", 0.1667, 0.3333, 0.3758], ["Ga", 0.3333, 0.6667, 0.3758], ["Ga", 0.3333, 0.1667, 0.3758], ["Ga", 0.5, 0.5, 0.3758], ["Ga", 0.6667, 0.8333, 0.3758], ["Ga", 0.5, 0.0, 0.3758], ["Ga", 0.6667, 0.3333, 0.3758], ["Ga", 0.8333, 0.6667, 0.3758], ["Ga", 0.8333, 0.1667, 0.3758], ["N", 0.1667, 0.6667, 0.3622], ["N", 0.3333, 1.0, 0.3622], ["N", 0.1667, 0.1667, 0.3622], ["N", 0.3333, 0.5, 0.3622], ["N", 0.5, 0.8333, 0.3622], ["N", 0.5, 0.3333, 0.3622], ["N", 0.6667, 0.6667, 0.3622], ["N", 0.8333, 1.0, 0.3622], ["N", 0.6667, 0.1667, 0.3622], ["N", 0.8333, 0.5, 0.3622], ["N", 0.0, 0.8333, 0.3622], ["N", 1.0, 0.3333, 0.3622], ["H", 0.3333, 1.0, 0.3405], ["H", 0.1667, 0.1667, 0.3405], ["H", 0.3333, 0.5, 0.3405], ["H", 0.5, 0.8333, 0.3405], ["H", 0.6667, 0.6667, 0.3405], ["H", 0.6667, 0.1667, 0.3405], ["H", 0.8333, 0.5, 0.3405], ["H", 0.0, 0.8333, 0.3405], ["H", 1.0, 0.3333, 0.3405], ["Ga", 0.9928, 0.4917, 0.0009], ["Ga", 0.1597, 0.8289, 0.0007], ["Ga", 0.0031, 0.9996, 0.0003], ["Ga", 0.1655, 0.3333, 0.9988], ["Ga", 0.3292, 0.6653, 0.0024], ["Ga", 0.3366, 0.167, 0.9995], ["Ga", 0.4949, 0.5, 0.0022], ["Ga", 0.6664, 0.8347, 0.0002], ["Ga", 0.5005, 0.0028, 0.9982], ["Ga", 0.6652, 0.3212, 0.0011], ["Ga", 0.8253, 0.6628, 0.9991], ["Ga", 0.8342, 0.1612, 0.0012], ["N", 0.1584, 0.6616, 0.0144], ["N", 0.3301, 0.9984, 0.0131], ["N", 0.1695, 0.168, 0.0125], ["N", 0.3283, 0.4973, 0.0143], ["N", 0.4992, 0.8328, 0.0134], ["N", 0.5012, 0.3345, 0.0133], ["N", 0.6631, 0.6658, 0.0136], ["N", 0.8365, 0.997, 0.0142], ["N", 0.6696, 0.1574, 0.0157], ["N", 0.8271, 0.497, 0.0129], ["N", 0.9936, 0.8286, 0.013], ["N", 0.0002, 0.329, 0.0141], ["Ga", 0.1652, 0.666, 0.0557], ["Ga", 0.3336, 0.0001, 0.0549], ["Ga", 0.1674, 0.1673, 0.0548], ["Ga", 0.332, 0.4992, 0.0558], ["Ga", 0.5007, 0.8344, 0.055], ["Ga", 0.5001, 0.3332, 0.0553], ["Ga", 0.6668, 0.6672, 0.0553], ["Ga", 0.8337, 0.9998, 0.0555], ["Ga", 0.6669, 0.1646, 0.0561], ["Ga", 0.8324, 0.4999, 0.055], ["Ga", 0.999, 0.8327, 0.0551], ["Ga", 0.0002, 0.3325, 0.0555], ["N", 0.0, 0.5, 0.0688], ["N", 0.1667, 0.8333, 0.0688], ["N", 0.0, 0.0, 0.0688], ["N", 0.1667, 0.3333, 0.0688], ["N", 0.3333, 0.6667, 0.0688], ["N", 0.3333, 0.1667, 0.0688], ["N", 0.5, 0.5, 0.0688], ["N", 0.6667, 0.8333, 0.0688], ["N", 0.5, 0.0, 0.0688], ["N", 0.6667, 0.3333, 0.0688], ["N", 0.8333, 0.6667, 0.0688], ["N", 0.8333, 0.1667, 0.0688], ["Ga", 0.0, 0.5, 0.1105], ["Ga", 0.1667, 0.8333, 0.1105], ["Ga", 0.0, 0.0, 0.1105], ["Ga", 0.1667, 0.3333, 0.1105], ["Ga", 0.3333, 0.6667, 0.1105], ["Ga", 0.3333, 0.1667, 0.1105], ["Ga", 0.5, 0.5, 0.1105], ["Ga", 0.6667, 0.8333, 0.1105], ["Ga", 0.5, 0.0, 0.1105], ["Ga", 0.6667, 0.3333, 0.1105], ["Ga", 0.8333, 0.6667, 0.1105], ["Ga", 0.8333, 0.1667, 0.1105], ["N", 0.1667, 0.6667, 0.1241], ["N", 0.3333, 1.0, 0.1241], ["N", 0.1667, 0.1667, 0.1241], ["N", 0.3333, 0.5, 0.1241], ["N", 0.5, 0.8333, 0.1241], ["N", 0.5, 0.3333, 0.1241], ["N", 0.6667, 0.6667, 0.1241], ["N", 0.8333, 1.0, 0.1241], ["N", 0.6667, 0.1667, 0.1241], ["N", 0.8333, 0.5, 0.1241], ["N", 0.0, 0.8333, 0.1241], ["N", 1.0, 0.3333, 0.1241], ["Ga", 0.1667, 0.6667, 0.1657], ["Ga", 0.3333, 1.0, 0.1657], ["Ga", 0.1667, 0.1667, 0.1657], ["Ga", 0.3333, 0.5, 0.1657], ["Ga", 0.5, 0.8333, 0.1657], ["Ga", 0.5, 0.3333, 0.1657], ["Ga", 0.6667, 0.6667, 0.1657], ["Ga", 0.8333, 1.0, 0.1657], ["Ga", 0.6667, 0.1667, 0.1657], ["Ga", 0.8333, 0.5, 0.1657], ["Ga", 0.0, 0.8333, 0.1657], ["Ga", 1.0, 0.3333, 0.1657], ["N", 0.0, 0.5, 0.1793], ["N", 0.1667, 0.8333, 0.1793], ["N", 0.0, 0.0, 0.1793], ["N", 0.1667, 0.3333, 0.1793], ["N", 0.3333, 0.6667, 0.1793], ["N", 0.3333, 0.1667, 0.1793], ["N", 0.5, 0.5, 0.1793], ["N", 0.6667, 0.8333, 0.1793], ["N", 0.5, 0.0, 0.1793], ["N", 0.6667, 0.3333, 0.1793], ["N", 0.8333, 0.6667, 0.1793], ["N", 0.8333, 0.1667, 0.1793], ["Ga", 0.0, 0.5, 0.2209], ["Ga", 0.1667, 0.8333, 0.2209], ["Ga", 0.0, 0.0, 0.2209], ["Ga", 0.1667, 0.3333, 0.2209], ["Ga", 0.3333, 0.6667, 0.2209], ["Ga", 0.3333, 0.1667, 0.2209], ["Ga", 0.5, 0.5, 0.2209], ["Ga", 0.6667, 0.8333, 0.2209], ["Ga", 0.5, 0.0, 0.2209], ["Ga", 0.6667, 0.3333, 0.2209], ["Ga", 0.8333, 0.6667, 0.2209], ["Ga", 0.8333, 0.1667, 0.2209], ["N", 0.1667, 0.6667, 0.2346], ["N", 0.3333, 1.0, 0.2346], ["N", 0.1667, 0.1667, 0.2346], ["N", 0.3333, 0.5, 0.2346], ["N", 0.5, 0.8333, 0.2346], ["N", 0.5, 0.3333, 0.2346], ["N", 0.6667, 0.6667, 0.2346], ["N", 0.8333, 1.0, 0.2346], ["N", 0.6667, 0.1667, 0.2346], ["N", 0.8333, 0.5, 0.2346], ["N", 0.0, 0.8333, 0.2346], ["N", 1.0, 0.3333, 0.2346], ["H", 0.3333, 1.0, 0.2562], ["H", 0.1667, 0.1667, 0.2562], ["H", 0.3333, 0.5, 0.2562], ["H", 0.5, 0.8333, 0.2562], ["H", 0.6667, 0.6667, 0.2562], ["H", 0.6667, 0.1667, 0.2562], ["H", 0.8333, 0.5, 0.2562], ["H", 0.0, 0.8333, 0.2562], ["H", 1.0, 0.3333, 0.2562], ["N", 0.8735, 0.3822, 0.8551], ["O", 0.7784, 0.3486, 0.9053], ["O", 0.9501, 0.5627, 0.8089], ["O", 0.1415, 0.8024, 0.9609], ["O", 0.9072, 0.1706, 0.741], ["O", 0.7684, 0.2718, 0.7006], ["O", 0.1209, 0.6843, 0.7654], ["Ge", 0.8172, 0.0059, 0.6487], ["Ge", 0.3256, 0.9941, 0.8987], ["O", 0.6285, 0.0066, 0.7293], ["Ge", 0.3209, 0.485, 0.9385], ["O", 0.351, 0.6997, 0.8592], ["Ge", 0.5145, 0.232, 0.9422], ["O", 0.3461, 0.3576, 0.9153], ["N", 0.5555, 0.6473, 0.8018], ["N", 0.1774, 0.3499, 0.6366], ["Ge", 0.2689, 0.5181, 0.8514], ["O", 0.608, 0.1791, 0.7797], ["O", 0.9476, 0.2343, 0.9111], ["Mg", 0.6794, 0.6032, 0.7502], ["Ge", 0.9499, 0.3669, 0.8891], ["Ge", 0.6689, 0.8263, 0.7915], ["Ge", 0.3317, 0.5063, 0.6462], ["Ge", 0.1329, 0.0097, 0.7163], ["O", 0.6799, 0.842, 0.635], ["Mg", 0.6448, 0.3429, 0.7118], ["O", 0.3517, 0.1142, 0.7874], ["Mg", 0.0233, 0.2668, 0.7736], ["O", 0.7657, 0.652, 0.8478], ["O", 0.195, 0.4496, 0.7628], ["O", 0.8364, 0.6571, 0.635], ["O", 0.2832, 0.6756, 0.7235], ["O", 0.8862, 0.7862, 0.686], ["O", 0.1847, 0.8879, 0.6374], ["Ge", 0.4757, 0.4601, 0.8883], ["Mg", 0.1985, 0.17, 0.9341], ["Ge", 0.2976, 0.8021, 0.9498], ["Mg", 0.2033, 0.6328, 0.8954], ["Ge", 0.9603, 0.7034, 0.7057], ["O", 0.7499, 0.9973, 0.6824], ["O", 0.4457, 0.9489, 0.9611], ["O", 0.4803, 0.5347, 0.962], ["Mg", 0.618, 0.0831, 0.6899], ["Ge", 0.8295, 0.5098, 0.6534], ["O", 0.0221, 0.2802, 0.6882], ["Ge", 0.9413, 0.936, 0.7736], ["Ge", 0.6374, 0.5834, 0.9401], ["O", 0.6028, 0.3948, 0.8126], ["Ge", 0.3065, 0.8423, 0.7166], ["N", 0.7281, 0.2514, 0.8515], ["N", 0.1627, 0.3441, 0.9567], ["O", 0.6804, 0.4832, 0.6785], ["O", 0.6144, 0.9568, 0.791], ["Ge", 0.9509, 0.6577, 0.7771], ["Mg", 0.2456, 0.8974, 0.7822], ["Ge", 0.9205, 0.29, 0.7153], ["O", 0.0797, 0.1233, 0.7824], ["O", 0.3775, 0.9376, 0.7497], ["O", 0.6976, 0.8525, 0.9613], ["O", 0.1668, 0.4804, 0.8198], ["Mg", 0.9104, 0.6091, 0.8626], ["N", 0.6031, 0.6201, 0.9055], ["O", 0.5139, 0.1923, 0.6829], ["O", 0.9037, 0.2812, 0.8012], ["Mg", 0.3912, 0.5258, 0.774], ["O", 0.9469, 0.4676, 0.6342], ["Ge", 0.2523, 0.1803, 0.7717], ["O", 0.6688, 0.3631, 0.6352], ["O", 0.9547, 0.5761, 0.6824], ["O", 0.8697, 0.1474, 0.9609], ["Mg", 0.7929, 0.9754, 0.7237], ["O", 0.9067, 0.6785, 0.9026], ["Ge", 0.4489, 0.5398, 0.7011], ["O", 0.3517, 0.1879, 0.9594], ["O", 0.2893, 0.8247, 0.9128], ["Mg", 0.0408, 0.9002, 0.6578], ["Mg", 0.9969, 0.3387, 0.6512], ["Ge", 0.1496, 0.5625, 0.7467], ["O", 0.0328, 0.4976, 0.9173], ["O", 0.8429, 0.9282, 0.805], ["O", 0.6095, 0.211, 0.9688], ["O", 0.3795, 0.3485, 0.7805], ["O", 0.3935, 0.4672, 0.8559], ["O", 0.1856, 0.0094, 0.9114], ["Ge", 0.9844, 0.4319, 0.8219], ["Mg", 0.3699, 0.0185, 0.6559], ["O", 0.8046, 0.66, 0.9585], ["Mg", 0.7092, 0.158, 0.8133], ["O", 0.3092, 0.8299, 0.8111], ["O", 0.2622, 0.154, 0.7351], ["O", 0.8746, 0.6392, 0.7389], ["O", 0.0127, 0.0035, 0.9596], ["Ge", 0.9941, 0.3303, 0.9441], ["O", 0.6305, 0.4172, 0.9396], ["O", 0.4934, 0.5062, 0.6361], ["O", 0.3425, 0.965, 0.8628], ["O", 0.5586, 0.3739, 0.8734], ["O", 0.2918, 0.6505, 0.9636], ["O", 0.7841, 0.638, 0.7867], ["O", 0.2906, 0.5025, 0.6837], ["O", 0.4143, 0.3688, 0.6866], ["O", 0.3607, 0.67, 0.6345], ["Ge", 0.8487, 0.9822, 0.945], ["O", 0.4916, 0.5662, 0.7366], ["O", 0.9242, 0.4193, 0.9645], ["O", 0.844, 0.1632, 0.6338], ["O", 0.8708, 0.9186, 0.9129], ["O", 0.1391, 0.0717, 0.6825], ["O", 0.5136, 0.987, 0.6372], ["O", 0.9847, 0.4526, 0.7329], ["O", 0.6055, 0.3874, 0.7496], ["Ge", 0.6315, 0.2678, 0.882], ["Mg", 0.0131, 0.845, 0.9286], ["Mg", 0.8602, 0.5161, 0.9306], ["Ge", 0.5588, 0.0198, 0.7607], ["Ge", 0.2723, 0.7985, 0.8458], ["Mg", 0.5041, 0.8217, 0.659], ["O", 0.4162, 0.9068, 0.6872], ["N", 0.144, 0.8488, 0.7119], ["Ge", 0.5281, 0.2954, 0.7814], ["Mg", 0.1915, 0.268, 0.6779], ["O", 0.5608, 0.6929, 0.6828], ["O", 0.9757, 0.9642, 0.7348], ["Mg", 0.7834, 0.7496, 0.887], ["O", 0.0417, 0.8515, 0.7814], ["O", 0.1313, 0.433, 0.8753], ["O", 0.9617, 0.9932, 0.6358], ["O", 0.1106, 0.6856, 0.8616], ["O", 0.3803, 0.1963, 0.6373], ["Ge", 0.5161, 0.3261, 0.6604], ["N", 0.4943, 0.1447, 0.908], ["Ge", 0.6655, 0.578, 0.817], ["O", 0.3408, 0.5986, 0.9128], ["O", 0.7478, 0.8333, 0.7566], ["Mg", 0.7041, 0.6813, 0.6614]]}, "definitions": "The barrier for holes is the channel's valence edge less the insulator's, and that for electrons is the insulator's conduction edge less the channel's. By our own rule, the glass's valence edge passes over one filled level for every 20 anions, which in oxides usually puts it 0.2 to 0.7 eV under the highest, and with nitrogen can put it further. Its conduction edge passes over up to as many empty levels that are spread over fewer than ten atoms.", "run_times": ["r²SCAN and HSE06 on the channel's crystal (4 atoms): 11 s on 16 vCPUs (Intel Xeon).", "melt, quench and vibrations of the glass with PET-MAD, 6 runs (121 atoms): 3,193 to 3,471 s each on 4 vCPUs (AMD EPYC).", "r²SCAN relaxation of the glass in the DFT code, 6 runs (121 atoms): 292 to 993 s each on 16 vCPUs (AMD EPYC, Intel Xeon).", "levels of the glass in the DFT code, once with HSE06 and twice with dielectric-dependent PBE0, 6 runs (121 atoms): 410 to 2,894 s each on 16 vCPUs (AMD EPYC, Intel Xeon).", "melt and quench of the insulator on the channel with PET-MAD, 10 runs (303 atoms): 1,592 to 7,774 s each on 16 vCPUs (AMD EPYC).", "r²SCAN relaxation of the stack in the DFT code, 10 runs (393 atoms): 361 to 806 s each on 16 vCPUs (AMD EPYC, Intel Xeon)."]}